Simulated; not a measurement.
{"formula": "CuH", "space_group": "P6_3mc", "property": "lattice thermal conductivity", "of": {"temperature_K": 300}, "method": {"name": "the phonons' Boltzmann equation with three-phonon, four-phonon and isotope scattering, and wave-like tunnelling between branches, on forces from r²SCAN", "program": "The DFT code, phono3py 4.13 and FourPhonon 1.3, with our own scripts for the force constants", "known_error": "In our tests near 300 K, some in PBEsol, crystals that were too anharmonic for this method or had imaginary modes came out at 0.3 to 4 times the measured value."}, "notes": ["Wavevectors q are in the reciprocal axes of the conventional cell."], "caution": "Some of these results are doubtful; see the notes after them.", "structure": {"cell": {"a": 2.83, "c": 4.539}, "sites": [["Cu", "2b", "1/3", "2/3", 0], ["H", "2b", "1/3", "2/3", 0.3802]], "relaxed_in": "r²SCAN", "starting_structure": "a measured one from the Crystallography Open Database"}, "values": {"conductivity_W_per_m_K": null}, "ground_state": {"method": "r²SCAN", "program": "dft", "energy_above_hull_meV_per_atom": 116, "magnetic_order": "none"}, "notes_on_the_results": {"notes": ["The conductivity isn't settled, since in displacements as large as thermal motion's at 300 K the cubic forces are 40.7% of the harmonic ones, and we trust force constants of the lattice at rest only up to 30%. The fitted force constants give no imaginary phonon.", "The calculation gives its phonons a mean width of 23.3% of their frequencies, counting none as over 100%, which is too wide for the method, whose limit is 8%. That width may be the method's error, since the crystal has stiff bonds, with phonons up to 1202 cm⁻¹, and where such bonds swing, as in a molecular ion, this method can overstate four-phonon scattering. Without four-phonon scattering, whose calculated rates are unsure once they are so high, the mean width would be 3.6%. The solution itself came to 0.90 W/(m K), as a mean over directions. That and the figures below may be far off, and count as no values. In our tests, crystals that were too anharmonic mostly came out at 0.4 to 0.9 times their measured conductivities, but CuI at 4 times. The force constants were fitted to the forces in 108 randomly displaced supercells, with Born charges found by perturbation theory with r²SCAN.", "By direction, the solution came to 0.85 W/(m K) in the plane of a and b, and 0.99 along c.", "The heat capacity is 2.95 MJ/(m³ K). In displacements as large as classical thermal motion's, the cubic forces are 41% of the harmonic ones. The strongest bonds set that figure, which says little of a loosely held atom. Over all the modes, most of which carry little heat, the phonons' widths are on average 23.3% of their frequencies, and would be 3.6% without four-phonon scattering. Four-phonon collisions make 62% of the scattering of those that carry the heat.", "Half of the heat is carried by phonons below 54 cm⁻¹, and nine tenths below 137, in a spectrum that reaches 1202 and whose widest gap runs from 174 to 915. Half is carried by free paths of over 3.4 nm, in modes that hold 1.5% of the heat capacity. Half is carried by phonons that are faster than 2.0 km/s, and half by those that live longer than 1.4 ps. These medians follow whichever modes still carry the heat, so more scattering can raise them.", "By frequency, in steps of 20 cm⁻¹ from zero, the shares of the heat are 7, 24, 24, 17, 9, 6, 6 and 5%, with 4% above 160. By branch, counted from the lowest at each wavevector, the first 6 carry 18, 24, 28, 6, 20 and 2%, and the other 6 together 2%.", "These are the 8 modes with the largest shares of the heat on this mesh of 3,971 wavevectors, each with its number of equivalent wavevectors, its frequency, speed and lifetime, and their joint share: branch 3 at q = (1/19, 0, 1/11), ×12, 47 cm⁻¹, 4.5 km/s, 3.9 ps, 7.7%; branch 3 at q = (0, 0, 1/11), ×2, 32 cm⁻¹, 4.6 km/s, 12 ps, 5.2%; branch 3 at q = (1/19, 0, 0), ×6, 34 cm⁻¹, 4.6 km/s, 3.0 ps, 3.7%; branch 2 at q = (1/19, 0, 0), ×6, 16 cm⁻¹, 2.2 km/s, 12 ps, 3.4%; branch 1 at q = (1/19, 0, 1/11), ×12, 21 cm⁻¹, 2.0 km/s, 7.0 ps, 2.7%; branch 3 at q = (1/19, 0, 2/11), ×12, 69 cm⁻¹, 4.0 km/s, 1.7 ps, 2.0%; branch 2 at q = (1/19, 0, 1/11), ×12, 22 cm⁻¹, 2.1 km/s, 4.5 ps, 2.0%; branch 1 at q = (1/19, 0, 0), ×6, 16 cm⁻¹, 2.1 km/s, 6.5 ps, 1.7%. The modes nearest Γ also stand for the longer waves that the mesh misses, so their shares, and those of the lowest frequencies, depend on the mesh. The four-phonon rates are sampled at random, so the lifetime and share of a mode that is scattered mostly that way can be far off.", "It would be the same with one isotope of each element, and the same by relaxation times. Tunnelling between modes gives 30% of it, or 0.27 W/(m K), which is left out of the shares of the heat above. Our own correction for the longest sound waves, which phono3py's mesh samples poorly, gives 8% of the conductivity. In grains of 100 nm, whose walls scatter every phonon, it is 0.84 W/(m K), or 93% as much. That includes 0.27 W/(m K) of tunnelling, which was calculated again with the walls' scattering added to the modes' widths. Of the heat in those grains, tunnelling aside, half is carried below 58 cm⁻¹ and nine tenths below 139, and the lowest three branches carry 67%. With tunnelling, the conductivity within such a grain is 0.81 W/(m K) along a, 0.81 along b and 0.90 along c. Tunnelling isn't calculated again for the mean value with one isotope of each element, but is held at 0.27 W/(m K). No value is given without four-phonon scattering, since it came out over three times as high or unphysical, as can happen where a mode has almost no three-phonon decay on the mesh.", "By the fitted force constants, the lowest optical mode at Γ is 91 cm⁻¹, moving the atoms mostly perpendicular to c, with 99% of its kinetic energy on Cu; and the lowest mode of the waves that double the cell, at M, is 45 cm⁻¹, with 99% of its kinetic energy on Cu. A mode can be low because its atoms are heavy, so these shares needn't show which atom is held most loosely.", "At 300 K its phonons are strongly damped. Heat then also shifts their frequencies, which is left out, and can change the value by a third or more. The widths and the four-phonon share may be too high, and the conductivity too low, since the crystal has stiff bonds, with phonons up to 1202 cm⁻¹, and where such bonds swing, as in a molecular ion, this method can overstate four-phonon scattering. Hydrogen's zero-point motion is large, and its effect on the force constants is left out. In our test, r²SCAN gave LiH 1.5 times its measured conductivity, and NaH 3 times a pressed pellet's.", "A separate calculation of its harmonic spectrum, by frozen waves, found no imaginary mode at its own wavevectors.", "The remaining notes are on the crystal's structure and ground state.", "Its volume ends 6% smaller than in the measured structure from which it began, which is beyond the usual error.", "Learned potentials relaxed some other structures of this formula and put them higher, and DFT didn't calculate them, so one may still be lower.", "At its size, the gap in r²SCAN is typically 20 to 40% too narrow, by our tests, and can be under half the real one."]}, "run_times": {"this_property": ["Drawing of randomly displaced supercells: 1 s on 4 vCPUs (AMD EPYC).", "r²SCAN single point, 108 runs: from 6 s (16 atoms, 3×3×3 k-mesh) to 17 s (32 atoms, 24 k-points) on 4 vCPUs (AMD EPYC), summing to 21 min.", "r²SCAN single point, 4 runs (32 atoms, 60 k-points): 9 to 12 s each on 16 vCPUs (AMD EPYC), summing to 42 s.", "r²SCAN DFPT permittivity and Born charges with their ground state (4 atoms, 600 k-points, 2,560-point k-mesh for the density and further k-points of its own for the field's response): 55 s on 4 vCPUs (AMD EPYC).", "phono3py and FourPhonon, phonon Boltzmann transport with three-phonon scattering and randomly sampled four-phonon processes, after a fit of force constants to given forces (4 atoms, 3,971 three-phonon q-points): 4.2 min on 16 vCPUs (AMD EPYC).", "Together these used 2.8 vCPU-hours."]}}